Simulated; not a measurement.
{"property": "core-level binding energies and their shifts (XPS)", "surface": "bare amorphous InGaZnO₄", "species": "GaEt3 (triethylgallium), adsorbed whole. Its Ga is bonded to 1 O of the surface; 1 of its C is bonded to 1 Zn of the surface.", "structure_from": "r²SCAN+rVV10 in our DFT code relaxed it, after a search with a learned potential. It's the lowest structure found in which the adsorbate stays whole, but the search also met a lower product of a reaction. In that functional it lies at -2.10 eV from the clean slab and the free adsorbate.", "series": ["Core levels after adsorption of compounds of Ga on bare amorphous InGaZnO₄, changing the ligands", "Core levels after adsorption of the compounds MEt3 on bare amorphous InGaZnO₄, changing the central atom M"], "slab": "The slab was cut from a glass that the learned potential PET-MAD-S 1.6 quenched from the melt, and that r²SCAN+rVV10 relaxed to zero stress. Its lower part is held, and carries three split water molecules. That potential placed the water, and annealed the slab, and r²SCAN+rVV10 then chose among several forms. Here its cell has 51 O, 12 Zn, 12 In, 13 Ga, 21 H and 6 C in all, on 1.16 nm², which makes 0.86 of the added species per nm². This is one patch of 1.2 nm² of one glass, whose sites differ from each other and from other patches'.", "definition": "A binding energy is the energy that takes one electron out of that atom's core shell, with the other electrons relaxed and the nuclei held, as in the main line of an X-ray photoelectron spectrum (XPS). It counts from the clean face's vacuum level, with the substrate's own lines held where they are on the clean face, as spectra are aligned in practice. A measured spectrum counts from the sample's Fermi level, and so lies several eV lower, so it's the distances between the lines here, the substrate's included, that compare with one. A shift is this line less the other, so that a positive one is a higher binding energy. Its initial-state part is the change in the depth of the shell's Kohn–Sham level without a hole, and its final-state part is the rest, which is negative where the hole is better screened. Satellites, multiplets and vibrations are left out.", "method": "Plane-wave PAW DFT in VASP 6.6.1, in r²SCAN, HSE06 and PBEsol, all on that one structure, with a cutoff of 450 eV, real-space projectors, Gaussian smearing of 0.05 eV, the Γ point, and the Coulomb kernel cut off across the vacuum. The PAW files are O, Zn, In_d, Ga_d, H and C. Each energy is the difference of two self-consistent total energies, with and without the hole (ΔSCF). The hole is spherical and has no spin, and the rest of the core is frozen. The runs have no spin. The electron leaves the slab. Our own classical correction turns the thin slab, with a hole in every cell, into a thick solid with one hole. It treats the hole as a charge in a layered dielectric (after Komsa and Pasquarello, Phys. Rev. Lett. 110, 095505, 2013), whose permittivity is the slab's own answer to a field in r²SCAN. With a hole the bands' fillings are held, with few or no empty bands, so VASP's warnings of too few bands and of their order are expected. The energy is minimised until a step gains under 3 meV, or for at most 16 steps (twice, if those still gain over 30), in PBEsol from the ground state's orbitals, and then in each other functional from the last one's. That aims at the state which grows out of the ground state, though where the hole pulls an empty level down, electrons can drift into it. Charges are Bader's, from critic2, and count the hole's own. They're only a rough guide to a shift, since a hole makes its atom's basin swell, and the border between two atoms of one element moves easily. So a species' gain of Bader electrons overstates what the hole draws from the slab, most of all where its atom is bonded to the surface. A bond here is a distance within about 0.4 Å of the sum of two covalent radii.", "scale": "The calculation gives only differences, so each functional is made to match one measured line of each element, which no shift depends on: Ga 2p3/2 at 1116.4 eV from the Fermi level in gallium (as given by the X-Ray Data Booklet), with HSE06 made to match r²SCAN on GaMe3 gas instead; C 1s at 290.84 eV in CH4 gas (as given by Wang and Chong, 2025); O 1s at 539.9 eV in H2O gas (as given by Ozaki et al., 2016); Zn 2p3/2 at 1021.8 eV from the Fermi level in zinc (as given by the X-Ray Data Booklet), with HSE06 made to match r²SCAN on ZnMe2 gas instead; In 3d5/2 at 443.9 eV from the Fermi level in indium (as given by the X-Ray Data Booklet), with HSE06 made to match r²SCAN on InMe3 gas instead. ", "known_errors": "Our lab check was on OH, water and small molecules on oxides, half of them on TiO₂. r²SCAN missed 14 measured shifts between two lines of one element in one sample by 0.30 eV on average, or 11% of their mean size (HSE06 by 0.31 eV and PBEsol by 0.29 eV), and by 1.1 at most, and had the right sign in 14 of the 14 of 0.2 eV or more. It missed 4 distances between lines of unlike elements by 0.34 eV on average, or 0.16% (HSE06 by 0.26 eV and PBEsol by 0.53 eV), and by 0.5 at most. That met our own marks. It had no case like this one, with such a species on this sort of substrate, so these values' errors may be larger. The scale of Ga, Zn and In is set in a metallic crystal, and carries over to other materials less well. On such scales r²SCAN's binding energies of gases were off from measurements by -0.1 to +0.1 eV for Sn, -1.2 to -0.3 eV for Ti, -1.1 to -0.3 eV for Cr, +0.3 to +0.4 eV for Fe and +0.2 to +0.9 eV for Co (at most 0.3%), and no other element was tested. A distance between such a line and another element's has that error too, and shifts between like compounds should be surer. On the molecules by which we chose the PAW files, r²SCAN's shifts differed on average from those of all-electron PySCF, whose whole core relaxes, by 0.04 eV for Ga (2%; 4 molecules; 0.29 eV in the final-state part alone), 0.05 eV for C (1%; 10 molecules; 0.03 eV in the final-state part alone), 0.03 eV for O (2%; 8 molecules; 0.05 eV in the final-state part alone), 0.14 eV for Zn (6%; 3 molecules; 0.29 eV in the final-state part alone) and 0.04 eV for In (2%; 3 molecules; 0.08 eV in the final-state part alone). In tests on a few insulators and semiconductors, a line moved by 0.03 eV on average and 0.16 at most with the holes twice as far apart, at the same coverage (21 holes, in PBEsol); by 0.03 eV on average and 0.10 at most with a thicker slab (9 holes, in PBEsol); by 0.01 eV on average and 0.08 at most with a finer k-mesh (15 holes, in PBEsol); by 0.03 eV on average and 0.13 at most with a cutoff of 600 eV and exact projectors (9 holes, in r²SCAN). Between our thin slabs of one compound, the distance of the substrate's own lines from each other varies by up to about 0.4 eV (0.7 in SrTiO₃). No shift of a surface species from a free molecule was checked against measurements, and such a one also has the error of the face's vacuum level. The lines are for this coverage, and include the field of the species in the other cells. In three PBEsol tests outside metals, a quarter of the coverage moved a line by 0.14 to 0.37 eV, or 14 to 27% of the species' change to the vacuum level. A line also depends on its structure: bonds 0.02 Å shorter moved one molecule's Hf 4f by 0.22 eV.", "doubts_on_the_structure": ["It counts as whole, but has 1 Ga–C bond stretched by over 18%, and so has gone part of the way to a reaction."], "substrate": {"about": "Its own lines are of a hole on one atom near the clean slab's middle, which is only 5 Å under its outermost atoms, moved by their initial-state shifts to the mean of that element's atoms there.", "binding_energy_eV": {"In 3d5/2": {"r²SCAN": 450.38, "HSE06": 450.5, "PBEsol": 450.19}, "Ga 2p3/2": {"r²SCAN": 1123.01, "HSE06": 1123.15, "PBEsol": 1122.76}, "Zn 2p3/2": {"r²SCAN": 1027.16, "HSE06": 1027.3, "PBEsol": 1027.0}, "O 1s": {"r²SCAN": 536.04, "HSE06": 536.05, "PBEsol": 536.09}}, "standard_deviation_of_those_atoms'_levels_in_r²SCAN_eV": {"In": 0.25, "Ga": 0.2, "Zn": 0.23, "O": 0.27}, "electronic_permittivity_in_the_slab's_middle_in_r²SCAN": 4.2, "change_of_the_vacuum_level_from_the_clean_face's_in_r²SCAN_eV": -0.75}, "lines": [{"line": "Ga 2p3/2", "atom": "Ga1", "which_is": "Ga in GaEt3, bonded to 2 C, and to O of the surface", "atoms_like_it_with_itself": 1, "bond_lengths_ang": {"C": [1.95, 1.96], "surface O": [1.94]}, "height_over_the_clean_face's_outermost_heavy_atom_ang": 0.3, "binding_energy_eV": {"r²SCAN": 1122.98, "HSE06": 1123.06, "PBEsol": 1122.76}, "shifts": [{"from": "the substrate's own line", "eV": {"r²SCAN": -0.03, "HSE06": -0.1, "PBEsol": 0.01}, "initial-state_part_in_r²SCAN_eV": 0.2, "final-state_part_in_r²SCAN_eV": -0.23}, {"from": "free GaEt3's Ga bonded to 3 C", "eV": {"r²SCAN": 0.22, "HSE06": 0.29, "PBEsol": 0.1}, "initial-state_part_in_r²SCAN_eV": 1.3, "final-state_part_in_r²SCAN_eV": -1.08}], "in_r²SCAN": {"bader_charge_without_and_with_the_hole_e": [1.33, 1.57], "species'_gain_of_bader_electrons_with_the_hole": 0.23, "correction_for_the_hole's_images_already_included_eV": 2.86}}, {"line": "C 1s", "atom": "C2", "which_is": "C in GaEt3, bonded to 2 H and C, and to Zn of the surface", "atoms_like_it_with_itself": 1, "bond_lengths_ang": {"H": [1.09, 1.1], "C": [1.54], "surface Zn": [2.05]}, "height_over_the_clean_face's_outermost_heavy_atom_ang": 0.9, "binding_energy_eV": {"r²SCAN": 289.98, "HSE06": 290.05, "PBEsol": 290.04}, "shifts": [{"from": "free GaEt3's C bonded to 2 H, C and Ga", "eV": {"r²SCAN": 0.5, "HSE06": 0.54, "PBEsol": 0.43}, "initial-state_part_in_r²SCAN_eV": 1.85, "final-state_part_in_r²SCAN_eV": -1.35}], "in_r²SCAN": {"bader_charge_without_and_with_the_hole_e": [-0.36, -1.14], "species'_gain_of_bader_electrons_with_the_hole": 0.33, "correction_for_the_hole's_images_already_included_eV": 2.91}}, {"line": "C 1s", "atom": "C3", "which_is": "C in GaEt3, bonded to 2 H, C and Ga", "atoms_like_it_with_itself": 2, "bond_lengths_ang": {"H": [1.09, 1.1], "C": [1.53], "Ga": [1.95]}, "height_over_the_clean_face's_outermost_heavy_atom_ang": 1.1, "binding_energy_eV": {"r²SCAN": 289.59, "HSE06": 289.64, "PBEsol": 289.62}, "shifts": [{"from": "free GaEt3's C bonded to 2 H, C and Ga", "eV": {"r²SCAN": 0.11, "HSE06": 0.13, "PBEsol": 0.01}, "initial-state_part_in_r²SCAN_eV": 1.12, "final-state_part_in_r²SCAN_eV": -1.01}], "in_r²SCAN": {"bader_charge_without_and_with_the_hole_e": [-0.35, -1.2], "species'_gain_of_bader_electrons_with_the_hole": 0.14, "range_of_the_like_atoms'_initial-state_shifts_from_this_one_eV": [0.0, 0.32], "correction_for_the_hole's_images_already_included_eV": 2.97}}, {"line": "C 1s", "atom": "C4", "which_is": "C in GaEt3, bonded to 3 H and C", "atoms_like_it_with_itself": 1, "bond_lengths_ang": {"H": [1.09, 1.09, 1.1], "C": [1.53]}, "height_over_the_clean_face's_outermost_heavy_atom_ang": 0.6, "binding_energy_eV": {"r²SCAN": 290.01, "HSE06": 290.04, "PBEsol": 289.92}, "shifts": [{"from": "free GaEt3's C bonded to 3 H and C", "eV": {"r²SCAN": -0.31, "HSE06": -0.29, "PBEsol": -0.42}, "initial-state_part_in_r²SCAN_eV": 0.88, "final-state_part_in_r²SCAN_eV": -1.19}], "in_r²SCAN": {"bader_charge_without_and_with_the_hole_e": [-0.05, -1.13], "species'_gain_of_bader_electrons_with_the_hole": 0.09, "correction_for_the_hole's_images_already_included_eV": 2.91}}, {"line": "C 1s", "atom": "C5", "which_is": "C in GaEt3, bonded to 3 H and C", "atoms_like_it_with_itself": 1, "bond_lengths_ang": {"H": [1.09, 1.1, 1.1], "C": [1.53]}, "height_over_the_clean_face's_outermost_heavy_atom_ang": -0.3, "binding_energy_eV": {"r²SCAN": 290.29, "HSE06": 290.34, "PBEsol": 290.16}, "shifts": [{"from": "free GaEt3's C bonded to 3 H and C", "eV": {"r²SCAN": -0.03, "HSE06": 0.01, "PBEsol": -0.18}, "initial-state_part_in_r²SCAN_eV": 1.32, "final-state_part_in_r²SCAN_eV": -1.35}], "in_r²SCAN": {"bader_charge_without_and_with_the_hole_e": [-0.04, -1.12], "species'_gain_of_bader_electrons_with_the_hole": 0.11, "correction_for_the_hole's_images_already_included_eV": 2.79}}, {"line": "C 1s", "atom": "C6", "which_is": "C in GaEt3, bonded to 3 H and C", "atoms_like_it_with_itself": 1, "bond_lengths_ang": {"H": [1.09, 1.1, 1.11], "C": [1.54]}, "height_over_the_clean_face's_outermost_heavy_atom_ang": 0.7, "binding_energy_eV": {"r²SCAN": 290.93, "HSE06": 291.02, "PBEsol": 290.82}, "shifts": [{"from": "free GaEt3's C bonded to 3 H and C", "eV": {"r²SCAN": 0.6, "HSE06": 0.68, "PBEsol": 0.47}, "initial-state_part_in_r²SCAN_eV": 2.06, "final-state_part_in_r²SCAN_eV": -1.46}], "in_r²SCAN": {"bader_charge_without_and_with_the_hole_e": [-0.04, -1.07], "species'_gain_of_bader_electrons_with_the_hole": 0.19, "correction_for_the_hole's_images_already_included_eV": 2.87}}, {"line": "O 1s", "atom": "O7", "which_is": "surface O bonded to 3 Zn, and to Ga of the species", "atoms_like_it_with_itself": 1, "bond_lengths_ang": {"Zn": [1.96, 1.96, 2.1], "species Ga": [1.94]}, "height_over_the_clean_face's_outermost_heavy_atom_ang": -1.6, "binding_energy_eV": {"r²SCAN": 536.43, "HSE06": 536.4, "PBEsol": 536.51}, "shifts": [{"from": "the substrate's own line", "eV": {"r²SCAN": 0.39, "HSE06": 0.36, "PBEsol": 0.43}, "initial-state_part_in_r²SCAN_eV": 0.44, "final-state_part_in_r²SCAN_eV": -0.05}], "in_r²SCAN": {"bader_charge_without_and_with_the_hole_e": [-1.28, -0.81], "correction_for_the_hole's_images_already_included_eV": 2.68}}, {"line": "Zn 2p3/2", "atom": "Zn8", "which_is": "surface Zn bonded to 3 O, and to C of the species", "atoms_like_it_with_itself": 1, "bond_lengths_ang": {"O": [1.88, 2.08, 2.1], "species C": [2.05]}, "height_over_the_clean_face's_outermost_heavy_atom_ang": -0.9, "binding_energy_eV": {"r²SCAN": 1027.65, "HSE06": 1027.75, "PBEsol": 1027.51}, "shifts": [{"from": "the substrate's own line", "eV": {"r²SCAN": 0.49, "HSE06": 0.46, "PBEsol": 0.51}, "initial-state_part_in_r²SCAN_eV": 0.61, "final-state_part_in_r²SCAN_eV": -0.12}], "in_r²SCAN": {"bader_charge_without_and_with_the_hole_e": [1.16, 1.72], "correction_for_the_hole's_images_already_included_eV": 2.72}}], "agreement_of_the_functionals": {"shifts_whose_sign_they_agree_on": 6, "shifts_whose_sign_they_disagree_on": 0, "other_shifts_within_0.1_eV_of_zero_in_one_or_more": 3, "their_mean_span": "0.13 eV, or 43% of the shifts' mean size"}, "clean_face's_top_atoms'_binding_energies_in_r²SCAN_eV": ["Ga bonded to 4 O, 2.5 Å deep: 1122.68", "Ga bonded to 4 O, 1.2 Å deep: 1123.17", "Zn bonded to 3 O, 3.0 Å deep: 1027.48", "Zn bonded to 3 O, 1.9 Å deep: 1028.13", "O bonded to Ga and In, 0.0 Å deep: 535.19", "O bonded to 2 Ga and Zn, 3.1 Å deep: 536.43", "O bonded to Zn and 2 Ga, 0.9 Å deep: 537.14", "O bonded to Ga, Zn and In, 2.0 Å deep: 536.06", "O bonded to Ga, Zn and In, 2.1 Å deep: 536.50", "O bonded to 3 Ga, 2.8 Å deep: 535.98", "O bonded to 3 Ga, 1.5 Å deep: 537.15", "O bonded to 2 Ga, 0.4 Å deep: 535.70"], "structure": {"about": "In Å, with z along the outward normal. The atoms with lines are numbered, and the rest of the species and the slab's nearest atoms follow.", "cell_ang": [[10.829, 0.0, 0.0], [0.318, 10.751, 0.0], [0.0, 0.0, 24.0]], "atoms": ["Ga1 0.00 0.00 0.00", "C2 -2.40 0.31 0.62", "C3 0.54 -1.68 0.83", "C4 -0.24 -2.90 0.34", "C5 2.06 1.89 -0.55", "C6 -3.42 1.44 0.40", "O7 -0.35 -0.30 -1.88", "Zn8 -2.31 -0.66 -1.19", "H 0.17 -3.83 0.71", "H -1.29 -2.86 0.65", "H -0.22 -2.97 -0.76", "H 1.61 -1.79 0.59", "H 0.48 -1.59 1.92", "H -4.34 1.03 -0.07", "H -3.77 1.89 1.33", "H -3.01 2.26 -0.20", "H -1.64 0.71 1.30", "H -2.86 -0.50 1.20", "C 0.71 1.82 0.18", "H 2.51 2.88 -0.49", "H 2.77 1.17 -0.12", "H 1.93 1.67 -1.62", "H 0.00 2.53 -0.25", "H 0.82 2.09 1.23", "O -3.33 -2.23 -1.23", "Zn 0.97 -0.54 -3.31", "Zn -1.15 1.29 -2.70", "O -3.08 0.52 -2.73", "Zn -4.39 1.85 -2.10", "In -1.02 -6.02 -1.44", "O 0.93 -5.71 -1.21", "O -4.05 3.68 -2.25", "O 1.40 -7.38 -3.74", "Ga -6.71 -0.15 -2.11", "O -1.25 3.15 -2.66", "O -6.24 1.59 -2.44", "O -2.49 -5.23 -0.32", "O -0.04 1.15 -4.32", "O -6.33 -1.17 -0.65", "Ga -3.02 -4.02 -1.52", "O -1.78 -4.45 -2.89", "O -7.97 -0.66 -3.38", "O 3.58 -6.17 -2.68", "Ga 1.74 -5.77 -2.79", "In 3.46 -7.88 -3.96", "O 0.28 -1.75 -4.69", "Ga -5.17 -2.25 -1.56"]}, "run_times": ["the ground state of a slab in VASP, in PBEsol and then r²SCAN and then HSE06, with its answer to a field (115 atoms): 1,673 s on 16 vCPUs (AMD EPYC).", "a core hole of a slab in VASP, in PBEsol and then r²SCAN and then HSE06, 8 runs (115 atoms): 887 to 1,654 s each on 16 vCPUs (AMD EPYC, Intel Xeon)."]}